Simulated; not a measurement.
{"what": "Decomposition of CH3NCNCH3 in the gas", "formula": "C3H6N2", "about": "The first step by which one uncharged molecule falls into two, in the gas, which competes with atomic layer deposition. Routes of several steps, chains of radicals, reactions between molecules and those on surfaces weren't searched, and any of them can be far faster. The molecule is a precursor, a co-reactant or a possible by-product of a cycle that deposits a conductor, and may never have been made. Formulas show which atoms are joined, and no multiple bonds.", "method": {"program": "The DFT code, in Gaussian basis sets, with all electrons and scalar relativity (X2C), but for the values that are marked as in plane waves.", "search": "The learned potential OrbMol-v2 searched each species' shapes, conformers and spins. It also ranked the breaking of every bond outside a ring, and the usual eliminations, in which an atom or group moves through a ring of up to six to another that then leaves. It sought the saddles of up to six with low products. DFT followed the loss of each ligand from a metal, and what the potential found likeliest of the rest. Retro-ene steps, those that break two bonds of a ring, and most within one alkyl group weren't searched.", "structures": "The lowest few forms of each low spin, and the saddles, were relaxed in PBE0-D3(BJ), which also gave the harmonic vibrations. That used x2c-TZVPPall on C and H, and the energies' basis on other atoms.", "energies": "Single points on those structures, each with a search for lower electronic states, in x2c-TZVPPall (quadruple zeta from K on) with added diffuse functions, and with no counterpoise correction. Open shells are unrestricted, and so is a singlet where that lowers it. Each species has the spin that is lowest in ωB97M-V, which is the main method, and a saddle has the molecule's. ωB97M(2) is a double hybrid, which can fail badly for a partly filled d shell.", "CCSD(T)": "On restricted Hartree–Fock orbitals, in x2c-TZVPPall, plus MP2's change on going to x2c-QZVPPall with added diffuse functions. Hf to Hg instead have cc-pwCVTZ-PP and cc-pwCVQZ-PP, with core potentials. The valence is correlated, with any shells just under it. It isn't extrapolated to a complete basis.", "plane_waves": "Four functionals that are used on metals' surfaces are shown for comparison, and enter no rate. They are PAW single points on the same structures and spins, with 10 Å or more between periodic images, and cutoffs centred on 510 or 570 eV. RPBE has no dispersion, and optB88-vdW is close kin to rev-vdW-DF2, so their agreement shows little.", "thermal_terms": "An ideal gas of rigid rotors with unscaled harmonic vibrations, in one conformer. The entropy of modes under about 100 cm⁻¹ is damped by Grimme's formula. All the methods share these terms, and the spin–orbit shift.", "charges_and_bond_orders": "Intrinsic charges come from the DFT code's own form of intrinsic atomic orbitals, and bond orders are Wiberg–Mayer indices in similar orbitals.", "rates": "A channel with a saddle has transition-state theory's rate, with no tunnelling. One without is a rough ceiling, as no path was calculated: the equilibrium constant, times the rate at which its products would rejoin at every collision of hard spheres 5 Å across. That ceiling and kT/h cap every channel. A barrier to rejoining, a change of spin or the need to line up can make the real rate lower by powers of ten. Each is then slowed to 100 Pa of N2 by Lindemann and Hinshelwood's formula, with strong collisions and harmonic states. They're forward rates alone, and an error of 10 kJ/mol changes one 8-fold at 300 °C. The shared entropies' error can be tenfold too, and isn't in the spread."}, "check_against_measurements": "On 36 measured main-group bond enthalpies (nearly all to H, halogens or alkyls, and none of them to Ga or In), ωB97M-V is off by a mean of 10 kJ/mol (3.1%), and passes the marks that were set beforehand. Against 5 measured rates of silanes' and aluminium alkyls' eliminations at high pressure, the rates were off by a mean factor of 18.1 in ωB97M-V, 19.8 in PBE0-D3(BJ) and 86.0 in r²SCAN-D4. As free-energy barriers, in ωB97M-V, 8 differences between them of over 0.2 eV (0.68 on average) were 29% off, and 100% had the right sign. So ωB97M-V missed our pass mark (tenfold, with differences under 50% off and 85% right in sign). No transition metal's rate was checked, nor the slowing at low pressure.", "searched": {"starts_of_the_molecule": 32, "channels_ranked_by_the_learned_potential": 3, "saddles_sought": 0, "saddles_that_it_found": 0}, "doubts": ["A molecule with a ring or a multiple bond often falls apart fastest by a shift of hydrogen, a retro-ene step or its ring's opening, which the total lacks."], "channels": [{"reaction": "CH3NCNCH3 → CH3NCN + CH3", "how": "a covalent bond breaks", "products_less_the_molecule": {"enthalpy_at_298_K_kJ_per_mol": {"ωB97M-V": 292.6, "PBE0-D3(BJ)": 292.8, "r²SCAN-D4": 266.8, "ωB97M(2)": 295.1, "CCSD(T)": 284.6}, "agreement": "They agree on its sign, and span 28 kJ/mol, or 10% of ωB97M-V's.", "the_same_in_plane_waves": {"rev-vdW-DF2": 296.1, "r²SCAN+rVV10": 268.4, "optB88-vdW": 286.0, "RPBE": 262.7}, "PBE0-D3(BJ)_entropy_at_298_K_and_1_bar_J_per_mol_K": 157}, "ceiling_on_the_forward_rate_at_300_°C": {"log10_per_s_in_100_Pa_of_N2": {"ωB97M-V": -8.3, "PBE0-D3(BJ)": -8.3, "r²SCAN-D4": -6.0, "ωB97M(2)": -8.5, "CCSD(T)": -7.6}, "in_ωB97M-V": {"at_high_pressure": {"log10_per_s": -8.3, "Arrhenius_energy_kJ_per_mol": 294, "log10_of_the_prefactor_per_s": 18.5}, "log10_of_the_share_of_10_Pa_of_this_reactant_that_this_step_alone_would_split_at_equilibrium": -7.1}}}, {"reaction": "CH3NCNCH3 → CH3NC + CH3N", "how": "a covalent bond breaks", "products_less_the_molecule": {"enthalpy_at_298_K_kJ_per_mol": {"ωB97M-V": 318.8, "PBE0-D3(BJ)": 340.6, "r²SCAN-D4": 333.5, "ωB97M(2)": 324.4, "CCSD(T)": 316.0}, "agreement": "They agree on its sign, and span 25 kJ/mol, or 8% of ωB97M-V's.", "the_same_in_plane_waves": {"rev-vdW-DF2": 357.2, "r²SCAN+rVV10": 335.2, "optB88-vdW": 347.1, "RPBE": 325.2}, "PBE0-D3(BJ)_entropy_at_298_K_and_1_bar_J_per_mol_K": 147}, "spin": "Reaching the products' lowest spins needs a change of spin, whose crossing wasn't calculated.", "ceiling_on_the_forward_rate_at_300_°C": {"log10_per_s_in_100_Pa_of_N2": {"ωB97M-V": -11.2, "PBE0-D3(BJ)": -13.2, "r²SCAN-D4": -12.6, "ωB97M(2)": -11.7, "CCSD(T)": -11.0}, "in_ωB97M-V": {"at_high_pressure": {"log10_per_s": -11.2, "Arrhenius_energy_kJ_per_mol": 319, "log10_of_the_prefactor_per_s": 17.9}, "log10_of_the_share_of_10_Pa_of_this_reactant_that_this_step_alone_would_split_at_equilibrium": -8.6}}}], "these_channels_together": {"conditions": "10 Pa of the vapour in 100 Pa of N2. In ωB97M-V at 300 °C the fastest is CH3NCNCH3 → CH3NCN + CH3, which has only a ceiling. It's for single molecules, with no oligomer counted.", "fastest_of_them_at_300_°C": "the same in every method", "log10_of_the_ceiling_on_the_forward_rate_per_s": {"100 °C": {"ωB97M-V": -22.6, "PBE0-D3(BJ)": -22.6, "r²SCAN-D4": -19.0, "ωB97M(2)": -23.0, "CCSD(T)": -21.5}, "200 °C": {"ωB97M-V": -13.9, "PBE0-D3(BJ)": -14.0, "r²SCAN-D4": -11.1, "ωB97M(2)": -14.2, "CCSD(T)": -13.1}, "300 °C": {"ωB97M-V": -8.3, "PBE0-D3(BJ)": -8.3, "r²SCAN-D4": -6.0, "ωB97M(2)": -8.5, "CCSD(T)": -7.6}, "400 °C": {"ωB97M-V": -4.4, "PBE0-D3(BJ)": -4.4, "r²SCAN-D4": -2.6, "ωB97M(2)": -4.6, "CCSD(T)": -3.8}}, "spread_across_methods_in_powers_of_ten": {"100 °C": 4.0, "200 °C": 3.1, "300 °C": 2.5, "400 °C": 2.0}, "°C_at_which_the_ceiling_on_the_forward_rate_reaches_0.01_per_s": {"ωB97M-V": 485, "PBE0-D3(BJ)": 485, "r²SCAN-D4": 425, "ωB97M(2)": 490, "CCSD(T)": 465}, "°C_at_which_CH3NCNCH3 → CH3NCN + CH3_alone_would_split_1%_of_10_Pa_of_its_reactant_at_equilibrium": {"ωB97M-V": 650, "PBE0-D3(BJ)": 655, "r²SCAN-D4": 570, "ωB97M(2)": 660, "CCSD(T)": 625}}, "species": [{"species": "CH3NCNCH3", "spin_in_ωB97M-V": "singlet", "in_PBE0-D3(BJ)": {"bond_lengths_Å": {"C–H": [1.09], "C–N": [1.21, 1.44]}, "dipole_moment_D": 1.84, "highest_filled_level_eV": -7.25, "orbital_gap_eV": 6.96, "zero_point_energy_kJ_per_mol": 237.4, "entropy_at_298_K_J_per_mol_K": 328, "atoms_Å": "C 0.000 0.000 0.000; H 0.836 -0.101 0.694; H -0.119 1.063 -0.217; H -0.908 -0.365 0.488; N 0.309 -0.707 -1.219; C -0.330 -1.608 -1.723; N -0.828 -2.584 -2.246; C -1.833 -2.596 -3.281; H -2.715 -3.130 -2.923; H -1.450 -3.139 -4.146; H -2.132 -1.594 -3.599"}}, {"species": "CH3", "spin_in_ωB97M-V": "doublet", "in_PBE0-D3(BJ)": {"bond_lengths_Å": {"C–H": [1.08]}, "atoms_Å": "C 0.000 0.000 0.000; H 0.208 0.568 0.894; H -0.318 -1.029 0.076; H 0.110 0.460 -0.970"}}, {"species": "CH3NCN", "spin_in_ωB97M-V": "doublet", "in_PBE0-D3(BJ)": {"bond_lengths_Å": {"C–H": [1.09], "C–N": [1.18, 1.27, 1.44]}, "atoms_Å": "C 0.000 0.000 0.000; H -0.271 0.969 -0.428; H -0.287 -0.802 -0.682; H 1.086 0.014 0.126; N -0.598 -0.090 1.307; C -1.387 -1.051 1.573; N -2.130 -1.909 1.904"}}, {"species": "CH3N", "spin_in_ωB97M-V": "triplet", "in_PBE0-D3(BJ)": {"bond_lengths_Å": {"C–H": [1.1], "C–N": [1.4]}, "atoms_Å": "C 0.000 0.000 0.000; H 0.414 -0.888 -0.499; H -1.057 0.091 -0.288; H 0.044 -0.168 1.086; N 0.716 1.152 -0.357"}}, {"species": "CH3NC", "spin_in_ωB97M-V": "singlet", "in_PBE0-D3(BJ)": {"bond_lengths_Å": {"C–N": [1.16, 1.41], "C–H": [1.09]}, "atoms_Å": "C 0.000 0.000 0.000; N 0.016 -1.081 -0.430; C 0.035 -2.390 -0.952; H -0.818 -2.953 -0.574; H 0.954 -2.894 -0.654; H -0.015 -2.356 -2.040"}}], "relaxed_again_in_plane_waves": {"method": "From the same search, relaxed in rev-vdW-DF2 with the spin held, and with vibrations by finite differences. Its entropy is harmonic, at 1 bar, with softer modes raised to 50 cm⁻¹.", "species": [{"species": "CH3NCNCH3", "in_rev-vdW-DF2": {"spin": "singlet", "entropy_at_298_K_J_per_mol_K": 332, "wavenumbers_cm⁻¹_(imaginary_as_negative)": "64 70 139 201 250 593 598 802 991 1090 1095 1109 1115 1395 1396 1434 1439 1441 1454 1477 2188 2929 2932 3000 3000 3003 3004"}}]}, "run_times": ["search over shapes, conformers and spins, with the learned potential OrbMol-v2, 5 runs (4 to 11 atoms): 15 to 19 s each on 4 vCPUs (AMD EPYC, Intel Xeon).", "rev-vdW-DF2 relaxations and vibrations in plane waves, in the DFT code (11 atoms): 557 s on 8 vCPUs (AMD EPYC).", "single points in four functionals in plane waves, in the DFT code, 6 runs (4 to 11 atoms): 67 to 126 s each on 8 vCPUs (AMD EPYC).", "PBE0-D3(BJ) relaxations and vibrations, in the DFT code, 5 runs (4 to 11 atoms): 8 to 106 s each on 4 vCPUs (AMD EPYC).", "single points in four functionals, with PBE0's charges and bond orders, in the DFT code, 5 runs (4 to 11 atoms): 8 to 46 s each on 4 vCPUs (AMD EPYC).", "survey of the ways to fall apart, with the learned potential OrbMol-v2 (11 atoms): 25 s on 4 vCPUs (AMD EPYC).", "CCSD(T) in a triple-zeta basis, and MP2 in a quadruple-zeta one, in the DFT code, 2 runs (7 to 11 atoms): 32 to 44 s each on 8 vCPUs (AMD EPYC).", "CCSD(T) in a triple-zeta basis, and MP2 in a quadruple-zeta one, in the DFT code, 3 runs (4 to 6 atoms): 4 to 14 s each on 4 vCPUs (AMD EPYC)."]}